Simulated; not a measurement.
{"property": "migration barrier, by several methods", "host": "Y3Al5O12", "host_structure": "garnet", "defect": "interstitial Ni", "charge": 2, "unpaired_electrons": 2, "definition": "The highest point of the lowest path that was found on which the guest can travel without end in at least one direction, counted from the defect's lowest form (a form is a relaxed local minimum), at a fixed charge and spin. As for diffusion in equilibrium, the path needn't pass through that form, though a guest that starts there has to get out of it first. The guest may take a host atom's site while that atom stays beside it (within 3.3 Å for the lowest form, unless the path has a lower one, and about 4.7 Å on the way, or 0.3 Å more in the larger cell). It leaves out the energy to form the defect, and any trapping at others. That path is r²SCAN's, for travel in all three dimensions. A rough first look in r²SCAN tried the charges +2, +1 and 0. This one was taken as the lowest of those over part of the gap. It needn't be the stable one at a given Fermi level.", "in_every_method": "The structures are r²SCAN's, in fixed supercells on the host's r²SCAN lattice, and the other methods' values are at those. A method shares the doubts of those that it builds on. There is no zero-point, thermal or spin–orbit term, and the two functionals have no added dispersion term. The number of unpaired electrons is held. A charged cell has a uniform background, and no correction, which would nearly cancel in a barrier.", "check_against_measurements": "The only measured barriers of interstitials in oxides were of H, Li and He in TiO₂, SnO₂ and In₂O₃. The methods agreed far better with each other than with those. The search can miss a lower form or path, which no later method would mend, and a measured barrier can include trapping or be along a harder direction.", "methods": [{"method": "r²SCAN", "program": "dft", "how": "Plane-wave PAW DFT, on the host's r²SCAN lattice, with the supercell fixed and all atoms free. Forms were relaxed from many starts and joined by climbing-image elastic bands, in r²SCAN at 420 eV, in 80 sites with one mean-value k-point. The search then went on from its low forms and hops in 320 sites with the Γ point. In all it took 136 relaxations and 73 bands in r²SCAN. r²SCAN's barrier is from single points on the deciding structures, at 520 eV with one mean-value k-point. Those runs were made earlier, and aren't among the times below.", "known_error": "It missed 5 measured barriers in oxides by 0.42 eV on average (at worst 1.16 too low).", "barrier_eV": 0.8}, {"method": "HSE06", "program": "dft", "how": "r²SCAN's value, plus the change from r²SCAN to HSE06 in self-consistent single points, in 80 sites at 520 eV with one mean-value k-point.", "known_error": "It missed 5 measured barriers in oxides by 0.44 eV on average (at worst 1.17 too low).", "barrier_eV": 0.86}, {"method": "RPA+ on r²SCAN's orbitals", "program": "dft", "how": "r²SCAN's value, plus the change from r²SCAN to exact exchange with random-phase correlation and a local short-range correction, evaluated once on r²SCAN's orbitals. That is for the whole cell of 80 sites at 500 eV, without the cores' correlation, at the one k-point (½, ½, 0).", "known_error": "It missed 5 measured barriers in oxides by 0.47 eV on average (at worst 1.16 too low). Another k-point moved its change by up to 0.24 eV in a test with a small gap, and by 0.03 or less in four others.", "barrier_eV": 0.84, "each_run_with_its_scf": ["13.9 minutes on 32 vCPUs, with 20 GiB", "13.6 minutes on 32 vCPUs, with 20 GiB"]}, {"method": "RPA+ on HSE06's orbitals", "program": "dft", "how": "HSE06's value, plus the change from HSE06 to exact exchange with random-phase correlation and a local short-range correction, evaluated once on HSE06's orbitals. That is for the whole cell of 80 sites at 500 eV, without the cores' correlation, at the one k-point (½, ½, 0).", "known_error": "It missed 5 measured barriers in oxides by 0.47 eV on average (at worst 1.16 too low). Other k-points moved its change by up to 0.05 eV in five hops in Si and Ge.", "barrier_eV": 0.85, "each_run_with_its_scf": ["18.9 minutes on 32 vCPUs, with 31 GiB", "21.8 minutes on 32 vCPUs, with 31 GiB"]}, {"method": "CCSD(T) embedded in RPA+", "program": "dft", "how": "The value in RPA+ on HSE06's orbitals, plus the change when coupled cluster with singles, doubles and perturbative triples replaces it for a region around the defect, in the same cell and at the same k-point. It keeps about 8 to 11 virtual natural orbitals for each occupied one, with an MP2 correction for more. The rest of the crystal stays in RPA+.", "known_error": "It missed 5 measured barriers in oxides by 0.46 eV on average (at worst 1.13 too low). A larger region or more virtual orbitals moved it by up to 0.03 eV in five simple closed-shell hops.", "why_null": "It wasn't run, since a region of whole shells, with all the nearest neighbours of the atoms that change, would have over about 33 occupied orbitals, the limit that was set for these machines' memory.", "barrier_eV": null}], "structures": {"about": "r²SCAN's places in the smaller cell, in Å, of the atoms near the change, at the minimum and then at the saddle, where like atoms are paired by nearness. The saddle needn't lie beside the minimum, so the arrows needn't show a single hop, and an atom's periodic image may be nearer to the guest than the place that is shown.", "unit_cell_ang": [[12.009, 0.0, 0.0], [0.0, 12.009, 0.0], [0.0, 0.0, 12.009]], "supercell_ang": [[-6.005, 6.005, 6.005], [6.005, -6.005, 6.005], [6.005, 6.005, -6.005]], "atoms": ["Ni 0.00 0.00 0.00 → 0.53 0.43 0.04", "Al -2.11 1.32 -0.16 → -1.68 0.54 -0.61", "O -2.52 1.33 -1.81 → -2.60 1.30 -1.82", "O -1.91 -0.32 0.56 → -1.99 -0.64 0.63", "O -0.58 1.85 0.58 → -0.87 1.71 0.48", "O 0.09 -0.08 -1.86 → -0.27 -0.03 -1.63", "O -2.93 2.92 0.35 → -3.03 3.25 0.35", "O 2.26 0.22 -0.24 → 2.46 0.20 -0.22", "O 0.55 -1.90 0.40 → 0.60 -1.80 0.40", "O 1.16 0.24 2.18 → 1.20 0.31 2.07", "Al 1.91 -0.90 1.07 → 2.01 -0.95 1.10", "O 1.43 2.38 -1.44 → 1.41 2.29 -1.35", "Al 1.81 0.61 -2.13 → 1.95 0.66 -2.17", "Y 1.86 2.16 1.00 → 2.10 2.23 1.15", "Al -4.36 2.09 1.06 → -4.24 2.12 0.97", "O -4.79 0.98 -0.25 → -4.83 0.98 -0.25", "Al -1.13 3.68 1.01 → -1.24 3.62 0.95", "O -3.86 -1.13 -1.45 → -3.84 -1.13 -1.45", "O -3.65 0.99 2.22 → -3.66 0.98 2.19", "Al -1.23 -2.47 1.00 → -1.26 -2.37 0.98", "Y -1.24 0.64 2.60 → -1.32 0.64 2.47", "Al -4.27 0.63 -2.12 → -4.30 0.63 -2.12", "Y -1.21 0.61 -3.50 → -1.25 0.63 -3.59", "Y -2.73 3.67 -2.16 → -2.72 3.60 -2.04", "Y 0.29 -2.38 -2.10 → 0.27 -2.39 -2.08", "O -0.89 4.19 -0.82 → -0.86 4.20 -0.82"]}, "run_times": ["r²SCAN single point, in the DFT code, 2 runs (81 atoms): 11 to 17 s each on 16 vCPUs (AMD EPYC).", "HSE06 single point, in the DFT code, 2 runs (81 atoms): 59 to 85 s each on 16 vCPUs (AMD EPYC).", "RPA+ single point on r²SCAN's orbitals, in the DFT code, 2 runs (81 atoms): 819 to 834 s each on 32 vCPUs (AMD EPYC).", "RPA+ single point on HSE06's orbitals, in the DFT code, 2 runs (81 atoms): 1,139 to 1,308 s each on 32 vCPUs (AMD EPYC)."]}